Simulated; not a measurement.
{"formula": "SrCa2MgBr8", "space_group": "P2/m", "property": "orbital make-up of the electronic states", "method": {"name": "r²SCAN+rVV10, with Löwdin's projections of the states", "program": "our DFT code", "known_error": "In our tests on 61 crystals, our DFT code and VASP agreed within 0.05 eV on a centre and 1 point on a share nine times in ten, but another choice of orbitals often changes a share by 10 to 60% of itself, and typically moves a centre by 0.1 eV, or by 0.3 for an early metal's d and 0.7 for a metal's p."}, "notes": ["Our DFT code projects the states on free atoms' orbitals, made orthogonal by Löwdin's method, and our own script averages over energy, so counts and shares are approximate.", "A shell's centre is the mean energy of the middle 80% of its filled states, over all its element's atoms, and its marks are the means around their 10% and 90% points. Its count includes its share of the bonds, so a formally empty shell has one too.", "Energies are from the valence-band top, and states are counted down to −17 eV. A shell may have gaps between its marks, so its centre is a mean and needn't be a level. Weight in a distant band can pull a mark far out, and the centre too.", "The shares of the highest filled and the lowest empty state are means over any states that are degenerate with them. Those within 0.3 eV can differ, since a flatter band nearby can outweigh that state.", "The empty d shells of Sr and Ca are projected on for the shares, and not for the counts.", "The d shells of Sr and Ca are wide enough to take in part of the neighbours' states, so their weight in the filled states can be too high.", "These states are calculated without spin–orbit coupling, which would split Br 4p.", "The remaining notes are on the crystal's structure and ground state.", "The gap of a halide in r²SCAN+rVV10 is typically 25 to 35% too narrow, by our tests."], "caution": "Some of these results are doubtful; see the notes after them.", "values": {"filled_shells": {"Br 4p": {"electrons_per_atom": 5.8, "centre_eV": -1.31, "lower_mark_eV": -2.5, "upper_mark_eV": -0.3}}, "shares_within_0.3_eV_of_the_valence_band_top_percent": {"Br 4p": 97, "Ca 3d": 1, "Sr 4d": 1, "the rest": 1}, "shares_within_0.3_eV_of_the_conduction_band_bottom_percent": {"Ca 3d": 34, "Sr 4d": 14, "Br 4p": 4, "the rest": 47}, "shares_of_the_highest_filled_state_percent": {"Br 4p": 99}, "shares_of_the_lowest_empty_state_percent": {"Sr 4d": 15, "Ca 3d": 12, "Br 4p": 2, "the rest": 72}}, "structure": {"cell": {"a": 6.467, "b": 8.592, "c": 6.826, "beta": 90.46}, "sites": [["Sr", "1a", 0, 0, 0], ["Ca", "2l", 0.5, 0.2611, 0.5], ["Mg", "1b", 0, 0.5, 0], ["Br", "2m", 0.2638, 0, 0.6415], ["Br", "2n", 0.2448, 0.5, 0.6708], ["Br", "4o", 0.2391, 0.2773, 0.1539]], "relaxed_in": "r²SCAN+rVV10", "starting_structure": "a calculated one from the Alexandria database"}, "ground_state": {"method": "r²SCAN+rVV10", "program": "our DFT code", "energy_above_hull_meV_per_atom": 40, "magnetic_order": "none"}, "notes_on_the_results": {"notes": ["The rest of the states lies in shells that aren't named, such as most elements' outer s, or in no orbital, as between the atoms. At the conduction-band bottom it is so large that the named shells are a poor description. Most metals' empty p shells aren't projected on, so their neighbours' counts and shares take in part of that weight."]}, "run_times": {"this_property": ["Our DFT code, r²SCAN+rVV10 single point with density of states, 2 runs (12 atoms, 48 k-points, 504-point k-mesh for the density of states): 31 to 46 s each on 16 vCPUs (Intel Xeon).", "Of these, the runs added for the analysis of the shells (methods run: r²SCAN+rVV10) used 12 vCPU-minutes.", "Of these, the runs added for the analysis of the band edges (methods run: r²SCAN+rVV10) used 8.3 vCPU-minutes.", "A calculation may also rest on runs that weren't added for it."]}}